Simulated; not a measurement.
{"formula": "In4Sn3O12", "space_group": "P1", "property": "point defect", "of": {"defect": "interstitial O"}, "method": {"name": "HSE06 supercell at one k-point, with the atoms held where r²SCAN left them after a search in PBEsol, and corrected for its size", "program": "VASP 6.6.1, with our DFT code for the band gap and the permittivities, and pydefect 0.10.1 for the correction", "known_error": "This sort of defect wasn't checked systematically, but donors' levels deeper than 0.1 eV were 0.3 eV from measured ones on average, and anion vacancies' 0.5 eV."}, "notes": ["Charges from +4 to −2 were calculated, in a supercell of 76 atoms whose images lie 9.5 Å apart. There, at one mean-value k-point, away from Γ, VASP relaxed 23 defect structures with PBEsol, and then, with r²SCAN, the best at each charge that the defect held. A relaxation stops, often at its first step in the second functional, once it is predicted to gain under 4 meV more in the first or 8 meV in the second, and that gain is counted. One that runs out of steps may have up to 50 meV left. The size correction (after Kumagai and Oba) uses a static permittivity of 15.9 to 19.7 by axis.", "VASP then ran HSE06 on six of the defect's structures and on the perfect cell, with the atoms held. Those are the states that were stable in r²SCAN or might become so, and the hybrid hasn't tested any other charge. The valence-band top is the perfect cell's highest level, moved by r²SCAN's step from its k-point to the true top, and the gap of 2.7 eV is HSE06's by our DFT code. These values leave out spin–orbit coupling, which hardly changes the ground state's gap.", "Each charge's spin was chosen in PBEsol, at a k-point that splits degenerate levels, so a higher one may be the true one. Only its likeliest places were calculated, so a lower one may have been missed. Only the nearest neighbours are listed, so longer bonds may be left out.", "The remaining notes are on the crystal's structure and ground state.", "The gap of an oxide of Zn, Cd, In or tetravalent Sn in r²SCAN is often half the real one."], "caution": "Some of these results are doubtful; see the notes after them.", "values": {"host_band_gap_eV": 2.75, "stable_charges": [3, 2, 0, -2], "further_charges_may_be_stable": true, "transition_levels": [{"charges": "+3/+2", "above_valence_band_eV": 0.31, "below_conduction_band_eV": 2.43}, {"charges": "+2/0", "above_valence_band_eV": 0.87, "below_conduction_band_eV": 1.87}, {"charges": "0/-2", "above_valence_band_eV": 2.28, "below_conduction_band_eV": 0.46}]}, "structure": {"cell": {"a": 6.184, "b": 6.242, "c": 6.273, "alpha": 99.47, "beta": 99.46, "gamma": 99.46}, "sites": [["In", "1a", 0, 0, 0], ["In", "1a", 0.0924, 0.5525, 0.2547], ["In", "1a", 0.5343, 0.2897, 0.18], ["In", "1a", 0.7058, 0.8153, 0.4666], ["Sn", "1a", 0.2558, 0.0831, 0.5444], ["Sn", "1a", 0.3968, 0.6902, 0.8627], ["Sn", "1a", 0.7922, 0.3746, 0.7243], ["O", "1a", 0.0781, 0.5859, 0.9063], ["O", "1a", 0.2159, 0.2647, 0.294], ["O", "1a", 0.3022, 0.7595, 0.5544], ["O", "1a", 0.3403, 0.0032, 0.9568], ["O", "1a", 0.4521, 0.373, 0.7511], ["O", "1a", 0.478, 0.6252, 0.1739], ["O", "1a", 0.574, 0.105, 0.4609], ["O", "1a", 0.7147, 0.7684, 0.8058], ["O", "1a", 0.8106, 0.2736, 0.0248], ["O", "1a", 0.8144, 0.4975, 0.4479], ["O", "1a", 0.9856, 0.1179, 0.6822], ["O", "1a", 0.9841, 0.8667, 0.2874]], "relaxed_in": "r²SCAN", "starting_structure": "a calculated one from the Materials Project"}, "ground_state": {"method": "r²SCAN", "program": "our DFT code", "energy_above_hull_meV_per_atom": 40, "magnetic_order": "none"}, "notes_on_the_results": {"notes": ["As the Fermi level rises through the gap, the defect's charge goes from +3 to +2, then 0, then −2. (+3/+2) lies 0.31 eV above the valence-band top and 2.43 eV below the conduction-band bottom. (+2/0) lies 0.87 eV above the valence-band top and 1.87 eV below the conduction-band bottom. It takes more than one electron at once, but there the charge +1 lies 0.03 eV higher, so near that a negative U isn't shown. (0/−2) lies 2.28 eV above the valence-band top and 0.46 eV below the conduction-band bottom. It takes more than one electron at once (negative U), and there the charge −1 lies 0.70 eV higher.", "Counting from the valence-band top, the study from r²SCAN's energies, in the same gap, has (+3/+2) at 0.59 eV; (+2/+1) at 0.67 eV; (+1/0) at 1.06 eV; (0/−2) at 2.16 eV.", "At a charge of −2, it has 3 In at 2.14 to 2.19 Å, 1 Sn at 2.17 Å and 6 O at 2.53 to 2.60 Å. At a charge of 0, it has 1 O at 1.47 Å. At a charge of +2, it has 2 O at 1.47 Å. At a charge of +3, with one unpaired electron and 45% of the atoms' spin on one O, it has 2 O at 1.39 Å.", "At a charge of +1, HSE06 leaves a force of 1.7 eV/Å, net of any in the perfect cell, on an atom of a localised state that misses being stable by 0.03 eV, so that state might gain up to some tenths of an eV by relaxing.", "In the study in r²SCAN, the last hole at a charge of +3 is bound hardly more deeply, if at all, than one that traps itself in the perfect crystal, which gains 0.64 eV with its self-interaction avoided. So it may belong or pass to the host, and that charge may not be stable. HSE06 often makes so wide a gap too narrow, by a few tenths of an eV or, in the widest, by over 2 eV, so levels may lie further from one edge or both than is given, and one just inside the true gap may be missed.", "Another form of this crystal is 1 meV per atom lower, so this one may be unstable to a distortion that this supercell can't hold."]}, "run_times": {"this_property": ["Our DFT code, r²SCAN single point (19 atoms, 48 k-points): 17 s on 4 vCPUs (AMD EPYC).", "Our DFT code, HSE06 single point with band energies (19 atoms, 48 k-points, bands at 1 k-point): 2.6 min on 16 vCPUs (AMD EPYC).", "Our DFT code, r²SCAN single point with band energies (19 atoms, 100 k-points, bands at 4 k-points): 13 s on 16 vCPUs (AMD EPYC).", "Our DFT code, r²SCAN DFPT Γ-point phonons, permittivity and Born charges with their ground state (19 atoms, 75 k-points, further k-points of its own for the field's response): 5.1 min on 16 vCPUs (AMD EPYC).", "pydefect, finite-size charge corrections, 29 runs: 2 to 3 s each on 4 vCPUs, summing to 63 s.", "Its runs, timed or not, include those on the perfect crystal, and the semilocal search for the defect's structures."]}}